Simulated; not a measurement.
{"formula": "Ba3Np2O7", "space_group": "I4/mmm", "property": "altermagnetism and spin splitting", "method": {"name": "r²SCAN+U (U = 1 eV on Np)", "program": "dft", "known_error": "Its classing of a given order agreed with a second analysis for all 137 antiferromagnets in our tests, so it is as sure as the calculated order and structure."}, "notes": ["In the calculated order, spins are opposed in all of the Np–Np pairs at 4.45 Å and in none at 6.29 Å. The real crystal's pattern can be another.", "The values leave out spin–orbit coupling.", "The remaining notes are on the crystal's structure and ground state.", "The moments on neptunium are the spins alone, without the orbital moment, which opposes the spin and is usually as large or larger. The real moments on neptunium, and their order, may be quite different, or they may vanish.", "With spin–orbit coupling a gap in r²SCAN+U is usually too narrow, so it needn't be nearer the real one than the gap without.", "r²SCAN+U can choose the wrong magnetic order, or give one to a crystal that really has none."], "structure": {"cell": {"a": 4.448, "c": 22.287}, "sites": [["Ba", "2a", 0, 0, 0], ["Ba", "4e", 0, 0, 0.1873], ["Np", "4e", 0, 0, 0.4], ["O", "2b", 0, 0, 0.5], ["O", "4e", 0, 0, 0.3], ["O", "8g", 0, 0.5, 0.0981]], "relaxed_in": "r²SCAN+U (U = 1 eV on Np)", "starting_structure": "a calculated one from the Alexandria database"}, "values": {"is_altermagnet": false, "largest_spin_moment_within_a_sphere_μB": 2.59}, "ground_state": {"method": "r²SCAN+U", "program": "dft", "energy_above_hull_meV_per_atom": 26, "magnetic_order": "antiferromagnetic"}, "notes_on_the_results": {"notes": ["It isn't an altermagnet, since a translation takes one spin's atoms to the other's, which makes the two spins' bands the same at every k-point. None of the orders that were searched is one."]}}